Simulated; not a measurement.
{"formula": "PuTiF6", "space_group": "P-1", "property": "effective masses", "method": {"name": "r²SCAN+U without spin–orbit coupling or phonons, as the bare bands' conductivity masses, averaged over each edge's carriers at 300 K", "program": "The DFT code and BoltzTraP2 26.3.1"}, "notes": ["A carrier's mass is the harmonic mean over directions.", "The distance to the next band is the least at one k-point, among the states within 0.1 eV of the edge.", "A density-of-states mass is that of one band with both spins which would hold as many carriers.", "The moments are held in their order, which a real crystal may have lost at 300 K. Another order, even of nearly the same energy, can halve or double a heavy mass.", "Values are capped at 50 mₑ. A heavier mass is only rough, and the interpolation's noise can make it far too light.", "These masses can depend strongly on the U, and with the same U two codes differed by a quarter in one of our tests. Real carriers in such a crystal may hop as small polarons, which are left out.", "In reality an actinide's 5f bands are much changed by spin–orbit coupling and by correlation, which are left out, so the figures for any edge that is made of them are only a rough guide.", "Coordinates of k are in the reciprocal axes of the conventional cell.", "The remaining notes are on the crystal's structure and ground state.", "A partly filled 5f shell has several states in r²SCAN, and a calculation can end in one that is up to 0.1 eV per atom above the lowest, with another gap and another ranking of the magnetic orders.", "r²SCAN puts the filled 5f levels of plutonium too high and the empty ones too low, so the real gap may be much wider than r²SCAN's, as it was by 1.5 to 2 eV in our tests of three dioxides.", "With spin–orbit coupling a gap in r²SCAN+U is usually too narrow, so it needn't be nearer the real one than the gap without.", "r²SCAN+U can choose the wrong magnetic order, or give one to a crystal that really has none.", "With a U, an order of the d orbitals can distort a crystal far more than it really does."], "caution": "Some of these results are doubtful; see the notes after them.", "structure": {"cell": {"a": 5.319, "b": 5.347, "c": 6.021, "alpha": 116.16, "beta": 90.37, "gamma": 119.27}, "sites": [["Pu", "1a", 0, 0, 0], ["Ti", "1f", 0.5, 0, 0.5], ["F", "2i", 0.1291, 0.8669, 0.2731], ["F", "2i", 0.2769, 0.8725, 0.7376], ["F", "2i", 0.4034, 0.5526, 0.2765]], "relaxed_in": "r²SCAN+U (U = 1.4 eV on Ti)", "starting_structure": "a calculated one from the Alexandria database"}, "values": {"electron_mass_mₑ": 9.8, "electron_masses_by_direction_mₑ": {"at 15° from the normal to the ac plane": 6.1, "at 13° from [10−1]": 9.8, "at 16° from [1−11]": 24}, "electron_density_of_states_mass_mₑ": 5.8, "effective_density_of_conduction_states_at_300_K_per_cm3": 3.5e+20, "conduction_bottom_at": "zone-boundary point k = (0, 0, 0.5)", "distance_to_the_next_conduction_band_of_its_spin_eV": 0.04, "distance_to_the_conduction_bottom_of_the_other_spin_eV": 1.2, "hole_mass_mₑ": "over 50", "hole_masses_by_direction_mₑ": {"at 19° from [110]": "over 50", "at 24° from [011]": "over 50", "at 17° from [1−10]": "over 50"}, "hole_density_of_states_mass_mₑ": 33, "effective_density_of_valence_states_at_300_K_per_cm3": 4.8e+21, "valence_top_at": "zone-boundary point k = (0.5, −0.5, 0)", "distance_to_the_next_valence_band_of_its_spin_eV": 0.15, "distance_to_the_valence_top_of_the_other_spin_eV": "over 3"}, "ground_state": {"method": "r²SCAN+U", "program": "dft", "energy_above_hull_meV_per_atom": 92, "magnetic_order": "ferromagnetic", "kind_of_order_is_decided_in_this_method": false}, "notes_on_the_results": {"notes": ["The valence band comes within 0.02 eV of its top at the zone-boundary point k = (0, 0, 0.5) too.", "Holes, whose edge lies at the zone-boundary point k = (0.5, −0.5, 0): 140 mₑ at 19° from [110], 520 at 24° from [011] and 1300 at 17° from [1−10], with a harmonic mean of 310. Their band comes within 0.02 eV of that edge at the zone-boundary point k = (0, 0, 0.5), where the gap counts as direct. Their density-of-states mass, that of one band with both spins which would hold as many carriers as all their valleys do, is 33.2 mₑ. At the edge's own wavevector, the next band of its spin lies 0.17 eV lower. Among the states within 0.1 eV of the edge, that vertical distance falls to about 0.15 eV. The other spin's edge lies about 4.97 eV lower.", "The gap of these bands, 1.10 eV, is well under HSE06's, 3.10, so their edges may be other states than the real ones, or have other shapes.", "The remaining notes are on the crystal's structure and ground state.", "The crystal's relaxation moved far from the starting structure.", "The crystal's relaxation began in space group Fm-3m with 8 atoms in the primitive cell, and didn't keep that symmetry.", "The ground state's moments on plutonium are the spins alone, without the orbital moments that spin–orbit coupling brings. The real moments on plutonium, and their order, may be quite different, or they may vanish.", "The magnetic order is undecided, since the lowest states are too close to rank with confidence."], "on_the_method": {"known_error": "We have no test on magnets or on bands as narrow as its electrons' and holes', whose masses depend strongly on the functional and the U, and whose real carriers often hop as small polarons."}}, "run_times": {"this_property": ["r²SCAN+U single point with band energies, 5 runs (8 atoms, 6×6×6 k-mesh, spin-polarised): from 17 s (bands at 226 k-points) to 67 s (bands at 320 k-points) on 16 vCPUs, summing to 3.4 min.", "BoltzTraP2, band interpolation and Boltzmann transport (8 atoms, 5 bands, 459 irreducible k-points): 7 s on 4 vCPUs (Intel Xeon).", "Together these used 54 vCPU-minutes."]}}